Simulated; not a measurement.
{"formula": "Sr3Pd8In", "space_group": "R3m", "property": "relaxed structure and formation energy", "method": {"name": "r²SCAN", "program": "dft", "known_error": "On alloys and other crystals with few anions or none in our tests, it missed measured formation enthalpies by 0.05 eV per atom and volumes by 1.5% on average. Its competing phases and elements may have used any of our builds. Put on one zero, their energies agreed within 0.13 meV per atom in nine of ten, but about one magnetic run in fifty ended in another state."}, "notes": ["A learned potential took the relaxation's first steps, and DFT finished it. No distortion of lower symmetry was looked for, except any that an order of spins or orbitals brings, so the crystal may be unstable against one.", "The hull is built from a list of measured and predicted phases of these elements, in the same method. Most of those were relaxed by a learned potential and then loosely by DFT, which in a few left the potential's cell as it was.", "In our tests the cohesive energies of 22 transition metals missed by 0.4 eV per atom on average, and a compound carries its elements' errors in proportion.", "The states at the Fermi level are averaged over about 0.1 eV.", "A label such as Sr1 counts that element's sites, in the structure's order.", "The formation energy is relative to fcc Sr (ferromagnetic in r²SCAN, unlike the real metal; the moments lower that metal by about 8 meV per Sr atom), fcc Pd (ferromagnetic in r²SCAN, unlike the real metal; the moments lower that metal by about 10 meV per Pd atom) and tetragonal In.", "Our list of phases has no other structure of this formula, so none was compared."], "values": {"formation_energy_eV_per_atom": -0.594, "energy_above_hull_meV_per_atom": 43, "cohesive_energy_eV_per_atom": 3.98, "band_gap_eV": 0.0, "states_at_fermi_level_per_eV_per_atom": 0.38, "unenhanced_sommerfeld_coefficient_mJ_per_K2_per_mol_of_atoms": 0.89, "density_g_per_cm3": 8.71, "volume_Å3_per_atom": 19.53, "magnetic_order": "none", "dimensions_of_bonding": 3, "is_polar": true, "nearest_neighbours_Å": {"Pd–Pd": 2.71, "Sr–Pd": 3.12, "Pd–In": 3.13}, "neighbours": {"Sr1": "12 Pd (3 at 3.12, 3 at 3.21 and 6 at 3.24 Å), 3 In at 3.32 Å and 1 Sr at 3.43 Å", "Sr2": "12 Pd (3 at 3.22, 6 at 3.23 and 3 at 3.28 Å) and 4 Sr (3 at 3.41 and 1 at 3.43 Å)", "Sr3": "12 Pd (6 at 3.18, 3 at 3.24 and 3 at 3.37 Å), 1 In at 3.31 Å and 3 Sr at 3.41 Å", "Pd1": "6 Pd (3 at 2.71 and 3 at 2.73 Å), 3 Sr at 3.21 Å and 3 In at 3.21 Å [icosahedron]", "Pd2": "6 Pd at 2.78 Å and 6 Sr (3 at 3.22 and 3 at 3.24 Å) [icosahedron]", "Pd3": "6 Pd at 2.71 to 2.78 Å, 4 Sr (1 at 3.12, 2 at 3.18 and 1 at 3.28 Å) and 2 In at 3.22 Å [icosahedron]", "Pd4": "6 Pd at 2.72 to 2.78 Å, 1 In at 3.13 Å and 5 Sr (2 at 3.23, 2 at 3.24 and 1 at 3.37 Å) [icosahedron]", "In": "12 Pd (3 at 3.13, 3 at 3.21 and 6 at 3.22 Å) and 4 Sr (1 at 3.31 and 3 at 3.32 Å)"}, "lowest_mixture_of_other_formulas": [{"formula": "SrPd2", "space_group": "Fd-3m", "share_of_atoms": 0.75, "formation_energy_eV_per_atom": -0.661, "structure_is_from": "the Materials Project"}, {"formula": "Pd2In", "space_group": "Pnma", "share_of_atoms": 0.25, "formation_energy_eV_per_atom": -0.566, "structure_is_from": "the Materials Project"}], "energy_above_that_mixture_meV_per_atom": 43}, "structure": {"cell": {"a": 5.489, "c": 26.941}, "sites": [["Sr", "3a", 0, 0, 0], ["Sr", "3a", 0, 0, 0.1272], ["Sr", "3a", 0, 0, 0.5071], ["Pd", "3a", 0, 0, 0.3149], ["Pd", "3a", 0, 0, 0.8155], ["Pd", "9b", 0.1664, 0.8336, 0.9003], ["Pd", "9b", 0.1682, 0.8318, 0.3971], ["In", "3a", 0, 0, 0.6298]], "relaxed_in": "r²SCAN", "before_relaxation": {"source": "a calculated one from the Alexandria database", "space_group": "R3m", "cell": {"a": 5.543, "c": 27.207}, "sites": [["Sr", "3a", 0, 0, 0], ["Sr", "3a", 0, 0, 0.1272], ["Sr", "3a", 0, 0, 0.5074], ["Pd", "3a", 0, 0, 0.3149], ["Pd", "3a", 0, 0, 0.8156], ["Pd", "9b", 0.1664, 0.8336, 0.9002], ["Pd", "9b", 0.1681, 0.8319, 0.3973], ["In", "3a", 0, 0, 0.6299]]}}, "notes_on_the_results": {"notes": ["No lower state came from starting with parallel spins."]}, "run_times": {"relaxation_and_ground_state": ["The learned potential PET-MAD, first guess at the structure, which DFT may not use (12 atoms): 10 s on 4 vCPUs (Intel Xeon).", "r²SCAN single point, 5 runs (12 atoms): from 16 s (196 k-points, light settings) to 28 s (500 k-points) on 4 vCPUs (AMD EPYC), summing to 1.9 min.", "r²SCAN relaxation (12 atoms, 196 k-points, 5 steps): 10 s on 16 vCPUs (AMD EPYC).", "r²SCAN single point with band energies (12 atoms, 196 k-points, bands at 98 k-points): 21 s on 16 vCPUs (AMD EPYC).", "Together these used 17 vCPU-minutes."]}}